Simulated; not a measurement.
{"formula": "AgFeF4", "space_group": "Cmcm", "property": "lattice thermal conductivity", "of": {"temperature_K": 300}, "method": {"name": "harmonic phonons by finite displacements in r²SCAN+U", "program": "Our DFT code for the forces and phonopy 4.13 for the interpolation, with our own scripts for the force constants and sums", "known_error": "In our tests of r²SCAN, 11 of 136 crystals with a measured structure had an imaginary mode, and in 7 crystals whose lowest mode was at 20i to 73i cm⁻¹, VASP's lay within 9 cm⁻¹ of it."}, "notes": ["Its magnetic state has less symmetry than its space group, as has any distortion that comes with it, which can split modes, and where it makes two kinds of one named point, the softer is listed.", "Wavevectors q are in the reciprocal axes of the conventional cell.", "The remaining notes are on the crystal's structure and ground state.", "In our tests on five chlorides and bromides, the gap in r²SCAN with a U was up to 1.5 eV too narrow. We have tested no fluoride, whose gap may be several eV too narrow.", "r²SCAN+U can choose the wrong magnetic order, or give one to a crystal that really has none."], "caution": "Some of these results are doubtful; see the notes after them.", "values": {"conductivity_W_per_m_K": null}, "structure": {"cell": {"a": 3.886, "b": 11.3, "c": 7.513}, "sites": [["Ag", "4c", 0, 0.2771, 0.25], ["Fe", "4a", 0, 0, 0], ["F", "4b", 0, 0.5, 0], ["F", "4c", 0, 0.0492, 0.25], ["F", "8f", 0, 0.1624, 0.5636]], "relaxed_in": "r²SCAN+U (U = 2.5 eV on Fe)", "starting_structure": "a calculated one, made by putting other elements into a structure from the Materials Project or the Crystallography Open Database and relaxing it with the learned potential PET-OMat"}, "ground_state": {"method": "r²SCAN+U", "program": "our DFT code", "energy_above_hull_meV_per_atom": 11, "magnetic_order": "antiferromagnetic"}, "notes_on_the_results": {"notes": ["No conductivity was calculated, since the Boltzmann equation needs every phonon to be real.", "There are imaginary modes at 2 of the 8 wavevectors that were calculated. The lowest calculated mode is 64i cm⁻¹ at q = (1/2, 1/2, 0). It has 100% of its kinetic energy on F. F moves furthest. So the crystal would distort at 0 K, unless zero-point motion prevents it. Heat can make such a structure stable, which harmonic phonons can't show."]}, "run_times": {"this_property": ["Our DFT code, r²SCAN+U single point, 97 runs (spin-polarised): from 29 s (24 atoms, 80 k-points) to 92 s (48 atoms, 40 k-points) on 16 vCPUs (AMD EPYC), summing to 97 min.", "Our DFT code, PBEsol+U single point (24 atoms, 24 k-points, spin-polarised): 17 s on 4 vCPUs (AMD EPYC).", "Our DFT code, PBEsol+U relaxation, 2 runs (24 atoms, spin-polarised): 15 s (24 k-points, 7 steps) and 19 s (120 k-points, 2 steps) on 16 vCPUs (AMD EPYC).", "Our DFT code, PBEsol+U single point with band energies, 2 runs (24 atoms, 120 k-points, spin-polarised): 21 s (bands at 26 k-points) and 29 s (bands at 75 k-points) on 16 vCPUs (AMD EPYC).", "Our DFT code, PBEsol+U DFPT permittivity and Born charges with their ground state (24 atoms, 72 k-points, further k-points of its own for the field's response, spin-polarised): 94 s on 16 vCPUs (AMD EPYC).", "phonopy, phonon spectrum and thermal properties from given force constants (12 atoms): 5 s on 4 vCPUs (AMD EPYC).", "phonopy, phonon density of states from given force constants (12 atoms): 3 s on 4 vCPUs (AMD EPYC).", "Together these used 27 vCPU-hours."]}}